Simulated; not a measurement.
{"formula": "YRh3C", "space_group": "Pm-3m", "property": "core-level shift in X-ray photoemission", "of": {"line": "Y 3d", "reference": "yttrium, in space group 194"}, "method": {"name": "r²SCAN without spin–orbit coupling, with a core electron lifted to the Fermi level on one atom in a supercell of 40 atoms, and the valence electrons relaxed (ΔSCF). Our own script subtracts the reference crystal's result", "program": "VASP 6.6.1", "known_error": "In our tests on 43 lines of metals it missed the measured shifts by 0.3 eV on average, and Pd's and Pt's in intermetallics were about 0.6 too high."}, "notes": ["A positive shift is a higher binding energy than the reference's. The initial-state part is from the level's depth in the ground state, and the screening part is positive where the hole is screened less well than in the reference. Satellites, vibrations and surfaces are left out.", "The level's depth is from the crystal's own cell, and the screening part from two runs of the supercell with the same settings, with the hole and without. There the hole's atom is a species of its own, and the others may have softer PAW files.", "The reference was calculated at its measured structure."], "structure": {"cell": {"a": 4.151}, "sites": [["Y", "1a", 0, 0, 0], ["Rh", "3c", 0, 0.5, 0.5], ["C", "1b", 0.5, 0.5, 0.5]], "relaxed_in": "r²SCAN", "starting_structure": "a calculated one from the Materials Project"}, "values": {"binding_energy_from_the_fermi_level_eV": 156.11, "binding_energy_shift_eV": 0.31, "initial_state_part_eV": -0.48, "screening_part_eV": 0.79, "counted_from": "the Fermi level", "reference_counted_from": "the Fermi level"}, "ground_state": {"method": "r²SCAN", "program": "our DFT code", "energy_above_hull_meV_per_atom": 8, "magnetic_order": "none"}, "run_times": {"this_property": ["VASP, r²SCAN ground state with its core levels, 2 runs: 26 s (5 atoms, 1,372 k-points) and 54 s (2 atoms, 3,888 k-points) on 16 vCPUs (Intel Xeon).", "VASP, r²SCAN ΔSCF core-level binding energy from a ground state and a core-hole run, 2 runs: 9.4 min (36 atoms, 3×3×3 k-mesh) and 28 min (40 atoms, 54 k-points) on 16 vCPUs (AMD EPYC).", "Together these used 10 vCPU-hours.", "Its runs, timed or not, include those on its reference."]}}